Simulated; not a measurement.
{"formula": "Rb2NaIrH6", "space_group": "Fm-3m", "property": "Bader charges", "method": {"name": "r²SCAN, with Bader's analysis of the density", "program": "our DFT code", "known_error": "In our tests on over 100 crystals, our DFT code's and VASP's mean charges of an element differed by 0.01 e in the median, and by about 0.3 e at most, in perchlorates, where our DFT code's match a calculation with all the electrons."}, "notes": ["A Bader charge is not an oxidation state: in a salt it's usually smaller, and in an alloy it also counts how the atoms share the space.", "Our own script averages the atoms' charges, and gives any maximum of the density on a bond between two like atoms of a non-metal or metalloid to those atoms.", "The values leave out spin–orbit coupling.", "The remaining notes are on the crystal's structure and ground state.", "The gap in r²SCAN is typically 20 to 30% too narrow, by our tests.", "With spin–orbit coupling a gap in r²SCAN is usually too narrow, so it needn't be nearer the real one than the gap without."], "structure": {"cell": {"a": 8.301}, "sites": [["Rb", "8c", 0.25, 0.25, 0.25], ["Na", "4a", 0, 0, 0], ["Ir", "4b", 0.5, 0.5, 0.5], ["H", "24e", 0.2964, 0, 0]], "relaxed_in": "r²SCAN", "starting_structure": "a calculated one from the Alexandria database"}, "values": {"mean_charges_e": {"Rb": 0.78, "Na": 0.86, "Ir": 0.18, "H": -0.43}, "mean_basin_volumes_Å3": {"Rb": 25.8, "Na": 10.9, "Ir": 20.3, "H": 10.0}}, "ground_state": {"method": "r²SCAN", "program": "our DFT code", "energy_above_hull_meV_per_atom": 26, "magnetic_order": "none"}, "run_times": {"this_property": ["Our DFT code, r²SCAN single point with Bader charges (10 atoms, 7×7×7 k-mesh): 8 s on 4 vCPUs (Intel Xeon)."]}}